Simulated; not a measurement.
{"material": "P6/mmm La₁₀Si₈O₃(10-10) on Fd-3m TiW(100) [bcc (100)]", "family": "joints between two conductors", "design": {"substrate": "TiW", "film": "La10Si8O3", "fit": 1}, "method": "One abrupt interface between two stoichiometric slabs in vacuum, at 0 K, with the film strained to the substrate. Indices are on the axes of each space group's standard setting. Each crystal was relaxed beforehand in r²SCAN+rVV10 in VASP. The learned potential PET-MAD ranked its faces and endings, and with D3 chose the arrangement, and but for magnetic metals and some other magnets set the film's thinning and inner displacements and each slab's far face, which DFT holds as they are. r²SCAN+rVV10 in our DFT code (PAW, 480 eV, dipole correction) relaxed up to 6 Å on each side of the interface, and the same atoms of each slab alone, for up to three pairs of endings. The values are those of the pair with the highest work of separation less the cost of its two cuts, which is the potential's less what the bare slabs gain in DFT.", "check_against_measurements": {"summary": "The works were compared with published values for 30 pairs. The 6 pairs of solid elements, whose values rest on estimated surface energies, were 0.27 J/m² off (root mean square), but the 24 of a metal on a carbide, nitride or boride, mostly measured as liquid drops and then raised by 28% (the median by which the solid metals' calculated surface energies exceed their liquids' measured surface tensions), were 1.3 J/m² too high on average, and their differences hardly beat predicting none (1.15 against 1.26 J/m²). The work functions of 41 faces, nearly all of elements, were 0.31 eV off, and 0.11 eV too low on average. Works between other compounds, and the distance, are unchecked. About a fifth of the library was added after this comparison: most of its magnets, ordered alloys and semimetals, every crystal of over 24 atoms, and those with Pr, Nd or a noble gas.", "properties": {"work of separation": {"bar": "missed, with an error in a change of 1.18 J/m², against a bar of 0.45 and 1.44 for predicting no change", "least_change_taken_as_resolved": "1.45 J/m²"}, "contact potential": {"bar": "missed, with an error in a change of 0.41 eV, against a bar of 0.30 and 0.82 for predicting no change", "least_change_taken_as_resolved": "0.45 eV"}}}, "warnings": ["TiW is a small ordered cell, which stands for a crystal whose mixed atoms are usually disordered.", "Nothing tests how far the two crystals would react in time, or whether this interface could be grown. Other faces, endings or oxygen contents can give very different values."], "caution": "Some of these results are doubtful; see the notes after them.", "substrate": {"formula": "TiW", "space_group": "Fd-3m", "lattice_lengths_A": [6.341, 6.341, 6.341], "face": "(100)", "cells_in_the_ending": 1, "outer_planes_before_relaxing": "TiW, TiW at 1.6 Å", "on_the_relaxed_bare_face": "each element's outermost atom lies at a depth of 0.0 Å for Ti and 0.3 Å for W", "bare_work_function_eV": 3.84}, "film": {"formula": "La10Si8O3", "space_group": "P6/mmm", "lattice_lengths_A": [10.943, 10.943, 4.663], "face": "(10-10)", "cells_in_the_ending": 1, "outer_planes_before_relaxing": "La₂Si₂, Si at 1.2 Å, La at 2.0 Å, La₂O₂ at 2.7 Å", "on_the_relaxed_bare_face": "each element's outermost atom lies at a depth of 0.0 Å for La, 0.1 Å for Si and 2.4 Å for O", "note": "The lattice lengths are the unstrained crystal's, and the bare levels the strained film's.", "bare_work_function_eV": 3.06}, "fit": "2 cells of La₁₀Si₈O₃(10-10) on 5 of TiW(100), with [0001] along [011], in 100.5 Å² and 164 atoms; the film is strained by +2.4% and −3.8% in the plane and +1.4% along its normal", "values": {"work_of_separation_J_per_m2": 3.16, "shortest_distance_across_A": 2.5, "contact_potential_eV": -0.77}, "standard_errors": {}, "definitions": {"work_of_separation_J_per_m2": "The energy to part the interface into two relaxed slabs, with the film still strained.", "shortest_distance_across_A": "The shortest distance between an atom of the substrate and one of the film.", "contact_potential_eV": "The film's work function less the substrate's, on the bare faces that join."}, "search": ["the learned potential PET-MAD, with D3's dispersion, relaxed 30 placings of 3 pairs of endings, and has a work of separation of 3.49 J/m² for this one", "TiW ends, before relaxing and in one cell of its face, in TiW, TiW at 1.6 Å", "La₁₀Si₈O₃ ends, before relaxing and in one cell of its face, in La₂Si₂, Si at 1.2 Å, La at 2.0 Å, La₂O₂ at 2.7 Å", "TiW's indices are on its ordered cell's axes, and its (100) is the (100) face of its parent bcc"], "other_endings": ["in the same DFT with La₁₀Si₈O₃ ending in La₂Si₂O, La₂Si₂ at 2.0 Å, which ranks 0.56 J/m² behind: contact potential −1.03 eV and work of separation 2.58 J/m², with a bare work function of 2.81 eV for La₁₀Si₈O₃ and O–Ti nearest across (its joined cell's furthest atom, of Si, moved 2.56 Å; less sure, for a rearranged joined cell, the start of a reaction or of mixing and a slab that may have changed form)"], "bonding": "shortest distance across 2.50 Å (Si–W, the film's atom first); contacts within 1.17 times their covalent radii and 0.7 Å of both atoms' shortest: Si–W 13.9 per nm² at 2.50–2.98 Å, Si–Ti 11.9 per nm² at 2.62–2.97 Å, La–Ti 9.0 per nm² at 2.93–3.66 Å, La–W 2.0 per nm² at 3.17 Å", "structure": {"cell_A": [[4.484, 0.0, 0.0], [0.0, 22.419, 0.0], [0.0, 0.0, 44.8]], "symbols": "Ti W Ti W Ti W Ti W Ti W Ti W Ti W Ti W Ti W Ti W Ti W Ti W Ti W Ti W Ti W Ti W Ti W Ti W Ti W Ti W Ti W Ti W Ti W Ti W Ti W Ti W Ti W Ti W Ti W Ti W Ti W Ti W Ti W Ti W Ti W Ti W Ti W Ti W Ti W Ti W La La Si Si O La La Si Si Si La La La O O La Si Si Si La La La La Si Si O La La Si Si Si La La La O O La Si Si Si La La La La Si Si O La La Si Si Si La La La O O La Si Si Si La La La La Si Si O La La Si Si Si La La La O O La Si Si Si La La", "substrate_atoms": 80, "positions_from_the_learned_potential_A": [[2.25, 0.0, 7.17], [4.48, 2.24, 7.42], [2.24, 2.24, 8.75], [0.0, 22.42, 8.77], [4.48, 2.24, 10.34], [2.24, 22.42, 10.38], [0.0, 0.0, 11.95], [2.24, 2.24, 11.95], [2.24, 0.0, 13.55], [0.0, 2.22, 13.54], [2.24, 2.21, 15.17], [4.48, 0.0, 15.17], [0.0, 2.18, 16.79], [2.24, 0.01, 16.8], [4.48, 0.01, 18.79], [2.24, 2.36, 18.18], [2.25, 4.48, 7.17], [4.48, 6.73, 7.42], [2.24, 6.72, 8.75], [0.0, 4.48, 8.77], [4.48, 6.73, 10.34], [2.24, 4.48, 10.38], [0.0, 4.48, 11.95], [2.24, 6.73, 11.95], [2.24, 4.47, 13.51], [0.0, 6.74, 13.5], [2.24, 6.76, 15.08], [4.48, 4.48, 15.08], [0.0, 6.78, 16.64], [2.24, 4.53, 16.62], [0.0, 4.57, 18.09], [2.24, 6.84, 18.11], [2.25, 8.97, 7.17], [4.48, 11.21, 7.42], [2.24, 11.21, 8.75], [0.0, 8.97, 8.77], [4.48, 11.21, 10.34], [2.24, 8.97, 10.38], [4.48, 8.97, 11.95], [2.24, 11.21, 11.95], [2.24, 8.98, 13.5], [4.48, 11.21, 13.52], [2.24, 11.21, 15.13], [4.48, 8.99, 15.09], [4.48, 11.22, 16.75], [2.24, 9.01, 16.68], [0.0, 8.94, 18.26], [2.24, 11.22, 18.21], [2.25, 13.45, 7.17], [4.48, 15.69, 7.42], [2.24, 15.69, 8.75], [0.0, 13.45, 8.77], [4.48, 15.69, 10.34], [2.24, 13.45, 10.38], [0.0, 13.45, 11.95], [2.24, 15.69, 11.95], [2.24, 13.44, 13.5], [0.0, 15.69, 13.5], [2.24, 15.67, 15.08], [4.48, 13.43, 15.08], [0.0, 15.66, 16.64], [2.24, 13.42, 16.68], [0.0, 13.51, 18.25], [2.24, 15.59, 18.1], [2.25, 17.94, 7.17], [4.48, 20.18, 7.42], [2.24, 20.18, 8.75], [0.0, 17.93, 8.77], [4.48, 20.18, 10.34], [2.24, 17.93, 10.38], [0.0, 17.94, 11.95], [2.24, 20.18, 11.95], [2.24, 17.95, 13.51], [0.0, 20.21, 13.54], [2.24, 20.22, 15.16], [4.48, 17.95, 15.07], [4.48, 20.25, 16.78], [2.24, 17.91, 16.61], [4.48, 17.88, 18.09], [2.24, 20.07, 18.17], [0.01, 0.01, 37.42], [2.25, 16.79, 37.63], [2.25, 20.07, 37.51], [2.25, 13.55, 37.42], [0.01, 16.8, 37.0], [0.01, 18.87, 35.55], [0.01, 14.79, 35.48], [2.25, 12.39, 35.4], [2.25, 21.2, 35.46], [2.25, 16.84, 34.29], [0.01, 22.31, 33.49], [2.25, 13.91, 32.64], [2.25, 19.55, 32.68], [0.01, 14.21, 32.85], [0.01, 19.81, 32.94], [0.01, 16.72, 31.96], [2.25, 11.18, 31.12], [2.25, 15.6, 29.99], [2.25, 18.01, 29.99], [0.01, 20.35, 29.88], [0.01, 13.26, 29.84], [0.01, 16.81, 27.91], [2.25, 22.39, 27.81], [2.25, 14.41, 27.9], [2.25, 19.22, 27.9], [0.01, 0.15, 28.14], [0.01, 13.37, 25.87], [0.01, 20.25, 25.8], [2.25, 18.01, 25.81], [2.25, 15.62, 25.84], [2.25, 22.42, 24.76], [0.01, 16.62, 24.04], [2.25, 19.37, 23.04], [2.25, 13.63, 22.9], [0.01, 19.93, 23.28], [0.01, 14.39, 23.1], [0.01, 0.01, 22.56], [2.24, 17.75, 19.38], [2.24, 21.28, 20.37], [2.24, 13.43, 19.62], [0.0, 15.66, 20.58], [0.0, 19.36, 20.62], [0.01, 11.22, 37.42], [2.25, 5.58, 37.63], [2.25, 8.86, 37.51], [2.25, 2.34, 37.42], [0.01, 5.59, 37.0], [0.01, 7.66, 35.55], [0.01, 3.58, 35.48], [2.25, 1.18, 35.4], [2.25, 9.99, 35.46], [2.25, 5.63, 34.29], [0.01, 11.1, 33.49], [2.25, 2.7, 32.64], [2.25, 8.34, 32.68], [0.01, 3.0, 32.85], [0.01, 8.6, 32.94], [0.01, 5.51, 31.96], [2.25, 22.39, 31.12], [2.25, 4.39, 29.99], [2.25, 6.8, 29.99], [0.01, 9.14, 29.88], [0.01, 2.05, 29.84], [0.01, 5.6, 27.91], [2.25, 11.18, 27.81], [2.25, 3.2, 27.9], [2.25, 8.01, 27.9], [0.01, 11.36, 28.14], [0.01, 2.16, 25.87], [0.01, 9.04, 25.8], [2.25, 6.8, 25.81], [2.25, 4.41, 25.84], [2.24, 11.2, 24.73], [0.01, 5.77, 24.04], [2.25, 8.76, 22.88], [2.25, 3.06, 23.06], [0.01, 8.02, 23.14], [0.01, 2.52, 23.32], [4.48, 11.23, 20.5], [2.24, 4.67, 19.38], [2.24, 9.0, 19.62], [2.24, 1.15, 20.37], [0.0, 3.06, 20.63], [0.0, 6.77, 20.59]], "relaxed_positions_A": [[2.25, 0.0, 7.17], [4.48, 2.24, 7.42], [2.24, 2.24, 8.75], [0.0, 22.42, 8.77], [4.48, 2.24, 10.34], [2.24, 22.42, 10.38], [0.0, 0.0, 11.95], [2.24, 2.24, 11.95], [2.24, -0.0, 13.58], [0.0, 2.21, 13.53], [2.24, 2.19, 15.19], [4.48, 0.0, 15.19], [0.0, 2.1, 16.85], [2.24, 0.0, 16.83], [4.48, 0.01, 18.89], [2.24, 2.34, 18.24], [2.25, 4.48, 7.17], [4.48, 6.73, 7.42], [2.24, 6.72, 8.75], [0.0, 4.48, 8.77], [4.48, 6.73, 10.34], [2.24, 4.48, 10.38], [0.0, 4.48, 11.95], [2.24, 6.73, 11.95], [2.24, 4.45, 13.5], [0.0, 6.73, 13.47], [2.24, 6.75, 15.07], [4.48, 4.45, 15.09], [0.0, 6.76, 16.62], [2.24, 4.49, 16.59], [0.0, 4.54, 18.03], [2.24, 6.83, 18.04], [2.25, 8.97, 7.17], [4.48, 11.21, 7.42], [2.24, 11.21, 8.75], [0.0, 8.97, 8.77], [4.48, 11.21, 10.34], [2.24, 8.97, 10.38], [4.48, 8.97, 11.95], [2.24, 11.21, 11.95], [2.24, 9.0, 13.5], [4.48, 11.21, 13.5], [2.24, 11.21, 15.16], [4.48, 9.0, 15.1], [4.48, 11.21, 16.78], [2.24, 9.01, 16.64], [0.0, 8.91, 18.2], [2.24, 11.21, 18.2], [2.25, 13.45, 7.17], [4.48, 15.69, 7.42], [2.24, 15.69, 8.75], [0.0, 13.45, 8.77], [4.48, 15.69, 10.34], [2.24, 13.45, 10.38], [0.0, 13.45, 11.95], [2.24, 15.69, 11.95], [2.24, 13.42, 13.5], [0.0, 15.69, 13.47], [2.24, 15.67, 15.07], [4.48, 13.42, 15.1], [0.0, 15.66, 16.62], [2.24, 13.41, 16.64], [0.0, 13.51, 18.21], [2.24, 15.59, 18.04], [2.25, 17.94, 7.17], [4.48, 20.18, 7.42], [2.24, 20.18, 8.75], [0.0, 17.93, 8.77], [4.48, 20.18, 10.34], [2.24, 17.93, 10.38], [0.0, 17.94, 11.95], [2.24, 20.18, 11.95], [2.24, 17.97, 13.5], [0.0, 20.21, 13.53], [2.24, 20.23, 15.19], [4.48, 17.97, 15.09], [4.49, 20.32, 16.86], [2.24, 17.93, 16.59], [4.49, 17.87, 18.03], [2.24, 20.08, 18.24], [0.0, 0.02, 37.44], [2.24, 16.81, 37.65], [2.24, 20.09, 37.53], [2.24, 13.57, 37.45], [0.0, 16.82, 37.03], [0.0, 18.88, 35.57], [0.0, 14.81, 35.5], [2.25, 12.4, 35.42], [2.24, 21.21, 35.49], [2.24, 16.85, 34.32], [0.0, 22.33, 33.52], [2.25, 13.92, 32.66], [2.24, 19.57, 32.7], [0.0, 14.22, 32.87], [0.0, 19.83, 32.96], [0.0, 16.73, 31.98], [2.24, 11.2, 31.14], [2.24, 15.61, 30.01], [2.25, 18.03, 30.02], [0.0, 20.37, 29.91], [0.0, 13.28, 29.87], [0.0, 16.82, 27.93], [2.24, 22.4, 27.83], [2.24, 14.42, 27.92], [2.24, 19.24, 27.92], [0.0, 0.17, 28.16], [0.0, 13.38, 25.9], [0.0, 20.26, 25.83], [2.24, 18.02, 25.83], [2.24, 15.63, 25.86], [2.25, 22.42, 24.79], [0.0, 16.65, 24.08], [2.25, 19.31, 23.01], [2.24, 13.66, 22.94], [0.0, 19.81, 23.35], [0.0, 14.39, 23.28], [0.0, 0.0, 22.59], [2.24, 17.7, 19.39], [2.24, 21.3, 20.46], [2.24, 13.45, 19.62], [0.0, 15.64, 20.52], [0.0, 19.4, 20.53], [0.0, 11.23, 37.44], [2.24, 5.6, 37.65], [2.24, 8.88, 37.53], [2.24, 2.36, 37.45], [0.0, 5.61, 37.03], [0.0, 7.67, 35.57], [0.0, 3.6, 35.5], [2.25, 1.19, 35.42], [2.24, 10.0, 35.49], [2.24, 5.64, 34.32], [0.0, 11.12, 33.52], [2.25, 2.71, 32.66], [2.24, 8.36, 32.7], [0.0, 3.01, 32.87], [0.0, 8.62, 32.96], [0.0, 5.52, 31.98], [2.24, 22.41, 31.14], [2.24, 4.4, 30.01], [2.25, 6.82, 30.02], [0.0, 9.16, 29.91], [0.0, 2.07, 29.87], [0.0, 5.61, 27.93], [2.24, 11.19, 27.83], [2.24, 3.21, 27.92], [2.24, 8.03, 27.92], [0.0, 11.38, 28.16], [0.0, 2.17, 25.9], [0.0, 9.05, 25.83], [2.24, 6.81, 25.83], [2.24, 4.42, 25.86], [2.25, 11.2, 24.72], [0.0, 5.76, 24.08], [2.24, 8.75, 22.9], [2.25, 3.07, 23.08], [0.0, 8.03, 23.27], [0.0, 2.6, 23.37], [4.48, 11.21, 20.44], [2.24, 4.72, 19.38], [2.24, 8.97, 19.61], [2.24, 1.14, 20.47], [0.0, 3.04, 20.56], [0.0, 6.79, 20.51]], "largest_force_eV_per_A": 0.067}, "notes_on_the_results": {"warnings": ["The joined cell has rearranged, moving an atom of Si in La₁₀Si₈O₃ by 2.3 Å, and another search could end elsewhere.", "The crystals have begun to react or mix, and the values include that. These atoms have lost at least half of their shortest bonds to their own crystal, and are bonded to the other: 2 Si of La₁₀Si₈O₃ (from Si to Ti), 1 La of La₁₀Si₈O₃ (from O to W) and 1 Si of La₁₀Si₈O₃ (from La to W).", "In the joined cell, through much of the slab of La₁₀Si₈O₃, some distances between neighbours have changed by about 0.3 Å beyond any strain, so it may no longer have the structure that is named."]}, "run_times": ["structure search with the learned potential PET-MAD and D3 (164 atoms): 352 s on 16 vCPUs (AMD EPYC).", "r²SCAN+rVV10 relaxation of a slab in our DFT code, 5 runs (80 to 164 atoms): 249 to 3,513 s each on 16 vCPUs (Intel Xeon).", "r²SCAN+rVV10 single point of a slab in our DFT code, 2 runs (164 atoms): 349 to 504 s each on 60 vCPUs (AMD EPYC, Intel Xeon).", "r²SCAN+rVV10 single point of a slab in our DFT code, 3 runs (80 to 84 atoms): 122 to 381 s each on 16 vCPUs (AMD EPYC, Intel Xeon)."]}